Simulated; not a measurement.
{"formula": "CeFe4Al8", "space_group": "I4/mmm", "property": "relaxed structure and formation energy", "method": {"name": "r²SCAN", "program": "dft", "known_error": "On magnetic metals in our tests, it missed measured formation enthalpies by 0.08 eV per atom and volumes by 2% on average."}, "notes": ["A learned potential took the relaxation's first steps, and DFT finished it. No distortion of lower symmetry was looked for, except any that an order of spins or orbitals brings, so the crystal may be unstable against one.", "The hull is built from a list of measured and predicted phases of these elements, in the same method. Most of those were relaxed by a learned potential and then loosely by DFT, which in a few left the potential's cell as it was.", "In our tests the cohesive energies of 22 transition metals missed by 0.4 eV per atom on average, and a compound carries its elements' errors in proportion.", "The states at the Fermi level are averaged over about 0.1 eV.", "A label such as Al1 counts that element's sites, in the structure's order.", "The formation energy is relative to fcc Ce, ferromagnetic bcc Fe and fcc Al.", "Our list of phases has no other structure of this formula, so none was compared.", "r²SCAN leaves the 4f electron of trivalent Ce at the Fermi level, which can make an insulator a metal. A partly filled 4f shell has several states in r²SCAN, and a calculation can end in one that is up to 0.1 eV per atom above the lowest. r²SCAN puts the magnetic metals Cr, Fe and Co too low in energy beside many of their compounds, so one that has been made can seem unstable, most of all where that element is among its competing phases. In our tests, the formation energies of CoSb, Co₂P, Zr₂Co, HfCo₂, FeGe, FeSi and Cr₃Si lay about 0.1 to 0.2 eV per atom above measured ones, but those of Pt's alloys with Cr or Fe (CrPt₃, FePt, FePt₃ and Fe₃Pt) lay about as far below.", "r²SCAN can give a metal moments that are too large, or that the real one lacks, and can choose the wrong order."], "structure": {"cell": {"a": 8.799, "c": 4.982}, "sites": [["Ce", "2a", 0, 0, 0], ["Fe", "8f", 0.25, 0.25, 0.25], ["Al", "8i", 0.3451, 0, 0], ["Al", "8j", 0.2769, 0.5, 0]], "relaxed_in": "r²SCAN", "before_relaxation": {"source": "a calculated one from the Materials Project", "space_group": "I4/mmm", "cell": {"a": 8.785, "c": 4.974}, "sites": [["Ce", "2a", 0, 0, 0], ["Fe", "8f", 0.25, 0.25, 0.25], ["Al", "8i", 0.345, 0, 0], ["Al", "8j", 0.2749, 0.5, 0]]}}, "values": {"formation_energy_eV_per_atom": -0.358, "energy_above_hull_meV_per_atom": 0, "cohesive_energy_eV_per_atom": 4.31, "band_gap_eV": 0.0, "states_at_fermi_level_per_eV_per_atom": 0.53, "unenhanced_sommerfeld_coefficient_mJ_per_K2_per_mol_of_atoms": 1.24, "density_g_per_cm3": 4.99, "volume_Å3_per_atom": 14.84, "magnetic_order": "ferrimagnetic", "kind_of_order_is_decided_in_this_method": true, "net_moment_μB_per_formula_unit": 0.29, "dimensions_of_bonding": 3, "is_polar": false, "nearest_neighbours_Å": {"Fe–Fe": 2.49, "Fe–Al": 2.54, "Ce–Al": 3.04}, "neighbours": {"Ce": "12 Al (4 at 3.04 and 8 at 3.17 Å) and 8 Fe at 3.35 Å", "Fe": "2 Fe at 2.49 Å, 8 Al (4 at 2.54 and 4 at 2.66 Å) and 2 Ce at 3.35 Å [icosahedron]", "Al1": "4 Fe at 2.66 Å, 9 Al (5 at 2.71 to 2.79 and 4 at 3.15 Å) and 1 Ce at 3.04 Å", "Al2": "4 Fe at 2.54 Å, 6 Al (2 at 2.71, 2 at 2.78 and 2 at 2.79 Å) and 2 Ce at 3.17 Å [distorted icosahedron]"}, "lowest_mixture_of_other_formulas": [{"formula": "CeFe5Al7", "space_group": "Imm2", "share_of_atoms": 0.533, "formation_energy_eV_per_atom": -0.323, "structure_is_by_analogy": true}, {"formula": "CeFe2Al8", "space_group": "Pbam", "share_of_atoms": 0.395, "formation_energy_eV_per_atom": -0.351, "structure_is_from": "the Materials Project"}, {"formula": "Fe3Al4", "space_group": "C2/m", "share_of_atoms": 0.072, "formation_energy_eV_per_atom": -0.251, "structure_is_by_analogy": true}], "energy_above_that_mixture_meV_per_atom": -29}, "notes_on_the_results": {"notes": ["The relaxed crystal is itself among the listed phases, one from the Materials Project, and the Materials Project or the COD lists a sample in its space group."]}, "run_times": {"relaxation_and_ground_state": ["r²SCAN single point, 8 runs (13 atoms): from 9 s (256 k-points, light settings) to 2.4 min (256 k-points, spin-polarised, light settings) on 4 vCPUs (Intel Xeon), summing to 8.6 min.", "r²SCAN single point, 10 runs (spin-polarised): from 22 s (26 atoms, 128 k-points, light settings) to 4.0 min (13 atoms, 256 k-points, light settings) on 16 vCPUs, summing to 14 min.", "r²SCAN single point, 2 runs (spin-polarised, light settings): 17 s (26 atoms, 128 k-points) and 53 s (13 atoms, 256 k-points) on one H100 GPU.", "r²SCAN relaxation, 2 runs (13 atoms, 180 k-points, spin-polarised): 42 s (4 steps) and 62 s (5 steps) on 16 vCPUs (AMD EPYC).", "r²SCAN single point with band energies (13 atoms, 500 k-points, bands at 224 k-points, spin-polarised): 51 s on 16 vCPUs (AMD EPYC).", "Together these used 5.1 vCPU-hours and 70 s of an H100."]}}